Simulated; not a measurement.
{"formula": "CaMg2MoN4", "space_group": "Pmn2_1", "property": "band gap", "method": {"name": "HSE06, without phonons or spin–orbit coupling, but for the values that name the coupling", "program": "dft"}, "notes": ["HSE06's band edges were sought on its k-mesh, at points where the ground state's bands lie at or near their edges, and where its own levels pointed to a narrower gap. So a place that symmetry doesn't fix is usually taken from those bands, and is only rough.", "Coordinates of k are in the reciprocal axes of the conventional cell."], "values": {"band_gap_eV": 4.12, "gap_type": "indirect", "valence_top_at": "zone-boundary point k = (0, 0.5, 0)", "conduction_bottom_at": "near k = (0.5, 0.2, 0.5)", "least_direct_gap_eV": 4.29, "least_direct_gap_at": "near k = (0.5, 0.25, 0.46)", "band_gap_with_spin_orbit_eV": 4.11}, "structure": {"cell": {"a": 7.186, "b": 5.843, "c": 5.317}, "sites": [["Ca", "2a", 0, 0.1676, 0], ["Mg", "4b", 0.2464, 0.3306, 0.4831], ["Mo", "2a", 0, 0.8128, 0.4731], ["N", "2a", 0, 0.1317, 0.5379], ["N", "2a", 0, 0.7837, 0.1267], ["N", "4b", 0.2117, 0.6689, 0.5936]], "relaxed_in": "r²SCAN", "starting_structure": "a calculated one from the Alexandria database"}, "ground_state": {"method": "r²SCAN", "program": "dft", "energy_above_hull_meV_per_atom": 1, "band_gap_eV": 3.34, "magnetic_order": "none"}, "notes_on_the_results": {"notes": ["The gap with spin–orbit coupling is HSE06's, less the 0.01 eV that the coupling takes from the gap in r²SCAN on this structure."], "on_the_method": {"known_error": "In our tests on crystals other than halides to which it gave 4 to 6 eV, HSE06 missed 14 measured band gaps by 0.4 eV on average, nearly always too narrow, and 28 edges of absorption by as much, either way."}}, "run_times": {"this_property": ["HSE06 single point with band energies (16 atoms, 36 k-points, bands at 9 k-points): 36 s on 16 vCPUs (AMD EPYC).", "r²SCAN+SOC single point with band energies (16 atoms, 48 k-points, with a search for the band edges over many further k-points): 52 s on 16 vCPUs (AMD EPYC).", "Together these used 23 vCPU-minutes.", "Of these, the runs added for a study of the band edges with spin–orbit coupling (methods run: r²SCAN+SOC) used 14 vCPU-minutes.", "A calculation may also rest on runs that weren't added for it."]}}